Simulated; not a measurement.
{"formula": "C11H10N2O3", "space_group": "P2_1/m", "property": "refractive index and optical absorption", "method": {"name": "r²SCAN+rVV10 by independent particles, moved to HSE06's gap, without excitons, local fields, phonons or spin–orbit coupling", "program": "dft", "known_error": "In our tests on three crystals of molecules or rare-gas atoms the refractive index was 6 to 9% too high, partly because their relaxed cells are denser than the measured ones."}, "notes": ["Local fields, which are strong in a molecule or a molecular ion, would lower the index most along its bonds, and can halve the birefringence, though they hardly changed a carbonate's.", "The onsets rest on HSE06's gap, which is too narrow in such crystals, and leave out excitons, which lower a real edge and so take back much of that error, or reverse it. In our two tests, that gap lay 0.3 and 0.4 eV above the measured edge of absorption."], "caution": "The crystal's structure or ground state is in some doubt; see the notes after the results.", "structure": {"cell": {"a": 3.943, "b": 12.031, "c": 10.197, "beta": 93}, "sites": [["C", "2e", 0.0471, 0.25, 0.3924], ["C", "2e", 0.6762, 0.25, 0.7345], ["C", "2e", 0.73, 0.25, 0.2252], ["C", "4f", 0.0355, 0.6453, 0.0893], ["C", "4f", 0.1008, 0.6615, 0.6862], ["C", "4f", 0.362, 0.1515, 0.5612], ["C", "4f", 0.4339, 0.6492, 0.3274], ["H", "4f", 0.077, 0.0884, 0.8418], ["H", "4f", 0.1471, 0.163, 0.9915], ["H", "4f", 0.2575, 0.6055, 0.0495], ["H", "4f", 0.2649, 0.0773, 0.5125], ["H", "4f", 0.3628, 0.5688, 0.2879], ["O", "2e", 0.5399, 0.25, 0.128], ["O", "4f", 0.0983, 0.5595, 0.6834], ["N", "2e", 0.2584, 0.25, 0.5047], ["N", "2e", 0.8694, 0.25, 0.8461]], "relaxed_in": "r²SCAN+rVV10", "starting_structure": "a measured one from the Crystallography Open Database"}, "values": {"refractive_index_at_long_wavelengths": 1.85, "electronic_permittivity": 3.53, "refractive_index_at_589_nm": 1.95, "refractive_index_at_589_nm_by_polarisation": {"at 34° from a": 1.49, "along b": 1.88, "at 37° from c": 2.49}, "birefringence_at_long_wavelengths": 0.771, "birefringence_at_589_nm": 1.002, "abbe_number": 9.4, "onset_of_direct_absorption_at_1_per_μm_eV": 3.36, "onset_above_band_gap_eV": 0.63, "onset_of_direct_absorption_at_10_per_μm_eV": 3.4, "direct_absorption_at_589_nm_per_μm": 0, "efficiency_of_an_ideal_solar_cell_0.5_μm_thick_by_direct_absorption_percent": 2.2}, "ground_state": {"method": "r²SCAN+rVV10", "program": "dft", "energy_above_hull_meV_per_atom": 284, "magnetic_order": "none"}, "notes_on_the_results": {"notes": ["Every transition is moved up by 1.13 eV, which makes the least direct gap 2.88 eV, as in HSE06. The band gap in HSE06 is 2.73 eV, and without phonons nothing is absorbed between the two.", "The transition across r²SCAN+rVV10's least direct gap, at Γ, is forbidden or nearly so: its Kane energy 2|p|²/m is under 0.01 eV. The first transition at that point whose mean Kane energy is 1 eV or more lies 0.53 eV higher.", "Direct absorption that is under 1 per μm, but can still matter in a thick piece, begins at the least direct gap of 2.88 eV.", "Some polarisation reaches 1 per μm at 3.34 eV, and at 4.53 eV all of them do, a spread of 1.18 eV. The first polarisation lies at 38° from c and the last at 18° from a, 73° apart. In between, the strongest absorption falls back to 1.5 per μm, at 4.35 eV.", "Up to 10 eV, the mean ε₂, smoothed by 0.1 eV, has 6 peaks, of which the lowest in energy and the most prominent are 6.2 at 3.6 eV, 6.2 at 4.0 eV, 2.8 at 5.5 eV and 2.9 at 6.6 eV.", "The mean indices, the absorption, its onsets and the efficiency are from n and k averaged over the three principal polarisations, whose permittivities are the eigenvalues of the complex tensor. The electronic permittivity is the mean of those eigenvalues in the static limit, and so needn't be the mean index squared.", "Sunlight (AM1.5G) offers 3.7 mA/cm² above the band gap of 2.73 eV, of which a film 500 nm thick on a mirror, with no reflection at its front, absorbs 1.0 by direct transitions. With only the radiative loss of a perfect absorber with that gap, a film's efficiency would be 2.2%.", "At photon energies where a polarisation has a negative ε₁ and an ε₂ under 0.05, it reflects light and hardly absorbs it, so its k counts as zero in the absorption, the onsets and the efficiency.", "The remaining notes are on the crystal's structure and ground state.", "Its volume ends 7% smaller than in the measured structure from which it began. The calculation leaves out thermal and zero-point expansion.", "In our tests on crystals of molecules, so narrow a gap in r²SCAN+rVV10 was typically 25 to 40% narrower than HSE06's, which may itself be too narrow."]}, "run_times": {"this_property": ["HSE06 single point with band energies (52 atoms, 20 k-points, bands at 6 k-points): 23 s on 32 vCPUs (AMD EPYC).", "r²SCAN+rVV10 single point with independent-particle optics (52 atoms, 40 k-points, 20-point k-mesh for the optics, 203 bands, k·p interpolation between the k-points): 25 s on 16 vCPUs (AMD EPYC).", "r²SCAN+rVV10 single point with independent-particle optics (52 atoms, 40 k-points, 1 k-point for the optics, 67 empty bands): 34 s on 16 vCPUs (AMD EPYC).", "Together these used 28 vCPU-minutes."]}}